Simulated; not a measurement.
{"formula": "SrAu2Al3", "space_group": "C2/m", "property": "Mössbauer parameters", "of": {"nucleus": "197Au"}, "method": {"name": "r²SCAN", "program": "dft", "known_error": "Those of linear gold(I) were 11 to 38% too small, and those of square-planar gold(III) up to 1.9 mm/s off, most of all where the measured one is near zero."}, "notes": ["Spin–orbit coupling is left out, which can move the gradients at and beside Au. In our tests it moved some heavy elements' by next to nothing, and Bi's in Bi₂Se₃ by over half.", "The line was fitted to shifts from −1.47 to +2.45 mm/s, so one outside that range may be further off."], "caution": "Some of these results are doubtful; see the notes after them.", "values": {"sites": {"Au1": {"isomer_shift_mm_per_s": null, "quadrupole_splitting_mm_per_s": 1.29, "Vzz_1e21_V_per_m2": 11.2, "asymmetry": 0.74, "Vzz_axis": "at 51° to its shortest bond (to Al)"}, "Au2": {"isomer_shift_mm_per_s": null, "quadrupole_splitting_mm_per_s": 0.83, "Vzz_1e21_V_per_m2": 7.68, "asymmetry": 0.29, "Vzz_axis": "towards a neighbouring Al"}, "Au3": {"isomer_shift_mm_per_s": null, "quadrupole_splitting_mm_per_s": -0.8, "Vzz_1e21_V_per_m2": -7.4, "asymmetry": 0.37, "Vzz_axis": "towards a neighbouring Al"}}}, "structure": {"cell": {"a": 17.054, "b": 4.275, "c": 10.475, "beta": 106.53}, "sites": [["Sr", "2a", 0, 0, 0], ["Sr", "4i", 0.1559, 0, 0.7063], ["Au", "4i", 0.1999, 0, 0.1256], ["Au", "4i", 0.3558, 0, 0.5451], ["Au", "4i", 0.4765, 0, 0.223], ["Al", "2d", 0, 0.5, 0.5], ["Al", "4i", 0.0445, 0, 0.3632], ["Al", "4i", 0.2124, 0, 0.3849], ["Al", "4i", 0.3291, 0, 0.0324], ["Al", "4i", 0.369, 0, 0.797]], "relaxed_in": "r²SCAN", "starting_structure": "a calculated one from the Alexandria database"}, "ground_state": {"method": "r²SCAN", "program": "dft", "energy_above_hull_meV_per_atom": 25, "magnetic_order": "none"}, "notes_on_the_results": {"notes": ["The parameters are for atoms at rest. Velocities are for the γ ray of 77.3 keV. The splitting has the sign of eQVzz, for the ground level's tabulated quadrupole moment Q of +547 mb (Stone, IAEA, INDC(NDS)-0833, 2021). A site's number counts its element's sites in the structure's order.", "At Au1 the isomer shift comes out as +5.10 mm/s.", "At Au2 the isomer shift comes out as +5.20 mm/s.", "At Au3 the isomer shift comes out as +5.04 mm/s.", "At Au3, a coarser mesh of k-points changes the quadrupole splitting by 0.06 mm/s.", "By Löwdin's projections in the DFT code, Au1's d orbitals hold 9.56 electrons, and dxy + dx²−y² − (dxz + dyz)/2 − dz² is −0.05, with z along the axis of Vzz; Au2's d orbitals hold 9.53 electrons, and dxy + dx²−y² − (dxz + dyz)/2 − dz² is −0.01, with z along the axis of Vzz; Au3's d orbitals hold 9.58 electrons, and dxy + dx²−y² − (dxz + dyz)/2 − dz² is 0.00, with z along the axis of Vzz. These counts move charge from anions to cations, so they compare only between sites with like neighbours, and to about 0.03 electron. A positive imbalance makes Vzz more positive, but uneven p orbitals, which aren't counted, often outweigh it.", "The isomer shift is against a source in Pt, from the density at the nucleus by a straight line that is fitted to the measured shifts of 12 sites. It misses those by nearly a fifth of their range, so the shift isn't given as a value."]}, "run_times": {"this_property": ["r²SCAN single point with electric field gradients (18 atoms, 540 k-points): 69 s on 16 vCPUs (Intel Xeon).", "r²SCAN single point with electric field gradients on a coarser k-mesh as a check (18 atoms, 288 k-points): 2.1 min on 4 vCPUs (Intel Xeon).", "r²SCAN single point (18 atoms, 288 k-points): 17 s on 16 vCPUs (AMD EPYC).", "Together these used 32 vCPU-minutes."]}}